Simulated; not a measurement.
{"formula": "Ba2CoRuO6", "space_group": "C2/m", "property": "electronic permittivity and Born charges", "method": {"name": "HSE06 perturbation theory, with the ions held, on the structure from r²SCAN+U (U = 2.3 eV on Co), in its magnetic order", "program": "dft", "known_error": "In our tests of HSE06 on 15 magnetic insulators, beside four in which it gave no value or didn't finish, the electronic permittivity was typically 6% from the measured one, and no crystal's mean error was much over 10%, except in two compounds of Eu, whose values were 20 and 51% too high, but no tested crystal had a moment on a 4d or 5d metal."}, "notes": ["The indices and the reflectance, at normal incidence, hold well below the gap and above the vibrations, and the polarisability is by Clausius and Mossotti's relation. A single permittivity is a mean over directions, and the single index and the reflectance follow from the mean electronic permittivity. The principal indices are listed lowest first, and the birefringence is their spread.", "Tensors have x along a and y in the plane of a and b, and a Born tensor is that of the atom at its site's listed position, with a row for each direction of the field. An element's sites are numbered in the structure's order.", "The structure's stability wasn't tested in HSE06.", "The remaining notes are on the crystal's structure and ground state.", "r²SCAN+U can choose the wrong magnetic order, or give one to a crystal that really has none.", "With a U, an order of the d orbitals can distort a crystal far more than it really does."], "caution": "Some of these results are doubtful; see the notes after them.", "values": {"electronic_permittivity": 5.95, "refractive_index": 2.44, "principal_refractive_indices": [2.259, 2.368, 2.67], "birefringence": 0.41, "reflectance_below_the_gap": 0.175, "electronic_polarisability_Å3_per_formula_unit": 19.8, "electronic_permittivity_tensor": [[5.98, 0, 0.65], [0, 5.1, 0], [0.65, 0, 6.76]], "born_charges_e": [{"site": "Ba1", "mean": 3.01, "tensor": [[3.08, 0, 0.35], [0, 3.15, 0], [-0.09, 0, 2.82]]}, {"site": "Ba2", "mean": 2.82, "tensor": [[2.97, 0, -0.31], [0, 2.86, 0], [0.11, 0, 2.62]]}, {"site": "Co1", "mean": 5.75, "tensor": [[7.03, 0, 1.55], [0, 4.68, 0], [1.37, 0, 5.54]]}, {"site": "Co2", "mean": 1.71, "tensor": [[0.9, 0, 0.34], [0, 0.92, 0], [-0.14, 0, 3.32]]}, {"site": "Ru", "mean": 5.98, "tensor": [[5.26, 0, 0.08], [0, 5.02, 0], [0.15, 0, 7.65]]}, {"site": "O1", "mean": -3.31, "tensor": [[-4.82, 0, -2.1], [0, -1.78, 0], [-2.16, 0, -3.32]]}, {"site": "O2", "mean": -2.29, "tensor": [[-2.53, 0, -0.72], [0, -1.26, 0], [-0.23, 0, -3.09]]}, {"site": "O3", "mean": -2.67, "tensor": [[-2.28, -1.05, 0.88], [-0.91, -3.16, 1.17], [0.75, 1.26, -2.56]]}, {"site": "O4", "mean": -2.3, "tensor": [[-1.68, 0.51, 0], [0.5, -2.23, -0.41], [0.06, -0.12, -2.99]]}]}, "structure": {"cell": {"a": 9.806, "b": 5.789, "c": 10.046, "beta": 110.58}, "sites": [["Ba", "4i", 0.1262, 0, 0.3892], ["Ba", "4i", 0.2915, 0, 0.8604], ["Co", "2a", 0, 0, 0], ["Co", "2d", 0, 0.5, 0.5], ["Ru", "4i", 0.4041, 0, 0.2301], ["O", "4i", 0.1944, 0, 0.1229], ["O", "4i", 0.3969, 0, 0.6305], ["O", "8j", 0.0536, 0.2588, 0.88], ["O", "8j", 0.1218, 0.2772, 0.6292]], "relaxed_in": "r²SCAN+U (U = 2.3 eV on Co)", "starting_structure": "a guess, made by putting other elements into another crystal's structure, and relaxing or resizing it with learned potentials"}, "ground_state": {"method": "r²SCAN+U", "program": "dft", "energy_above_hull_meV_per_atom": 0, "magnetic_order": "antiferromagnetic", "kind_of_order_is_decided_in_this_method": false}, "notes_on_the_results": {"notes": ["Where the gap without exact exchange is narrow or closed, as it is here, HSE06's electronic permittivity can be far off.", "The remaining notes are on the crystal's structure and ground state.", "The crystal's relaxation began in space group R-3m with 20 atoms in the primitive cell, and didn't keep that symmetry.", "The magnetic order is undecided, since the states that were compared may fill their orbitals differently.", "Against the structure on which the magnetic orders were first compared, the lowest one's relaxation strains the crystal by up to 2.3% and shifts atoms by up to 0.18 Å.", "The crystal has moments on Ru, which has no U, and in our tests on such compounds the gap in r²SCAN+U was typically a third of HSE06's.", "The ground state leaves out spin–orbit coupling, which is strong on Ru, and can change or remove the moments, and with them the order and any gap."]}, "run_times": {"this_property": ["HSE06 single point (40 atoms, 16 k-points, spin-polarised): 28 min on 16 vCPUs (AMD EPYC).", "HSE06 DFPT permittivity and Born charges with their ground state (40 atoms, 16 k-points, further k-points of its own for the field's response, spin-polarised): 13 min on 32 vCPUs (AMD EPYC).", "Together these used 15 vCPU-hours."]}}